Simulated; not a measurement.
{"material": "P4₂/mnm Ti₂N(110) on P4/mmm TiAl(101)", "family": "joints between two conductors", "design": {"substrate": "TiAl", "film": "Ti2N", "fit": 1}, "method": "One abrupt interface between two stoichiometric slabs in vacuum, at 0 K, with the film strained to the substrate. Indices are on the axes of each space group's standard setting. Each crystal was relaxed beforehand in r²SCAN+rVV10 in VASP. The learned potential PET-MAD ranked its faces and endings, and with D3 chose the arrangement, and but for magnetic metals and some other magnets set the film's thinning and inner displacements and each slab's far face, which DFT holds as they are. r²SCAN+rVV10 in our DFT code (PAW, 480 eV, dipole correction) relaxed up to 6 Å on each side of the interface, and the same atoms of each slab alone, for up to three pairs of endings. The values are those of the pair with the highest work of separation less the cost of its two cuts, which is the potential's less what the bare slabs gain in DFT.", "check_against_measurements": {"summary": "The works were compared with published values for 30 pairs. The 6 pairs of solid elements, whose values rest on estimated surface energies, were 0.27 J/m² off (root mean square), but the 24 of a metal on a carbide, nitride or boride, mostly measured as liquid drops and then raised by 28% (the median by which the solid metals' calculated surface energies exceed their liquids' measured surface tensions), were 1.3 J/m² too high on average, and their differences hardly beat predicting none (1.15 against 1.26 J/m²). The work functions of 41 faces, nearly all of elements, were 0.31 eV off, and 0.11 eV too low on average. Works between other compounds, and the distance, are unchecked. About a fifth of the library was added after this comparison: most of its magnets, ordered alloys and semimetals, every crystal of over 24 atoms, and those with Pr, Nd or a noble gas.", "properties": {"work of separation": {"bar": "missed, with an error in a change of 1.18 J/m², against a bar of 0.45 and 1.44 for predicting no change", "least_change_taken_as_resolved": "1.45 J/m²"}, "contact potential": {"bar": "missed, with an error in a change of 0.41 eV, against a bar of 0.30 and 0.82 for predicting no change", "least_change_taken_as_resolved": "0.45 eV"}}}, "warnings": ["Nothing tests how far the two crystals would react in time, or whether this interface could be grown. Other faces, endings or oxygen contents can give very different values."], "substrate": {"formula": "TiAl", "space_group": "P4/mmm", "lattice_lengths_A": [2.806, 2.806, 4.061], "face": "(101)", "cells_in_the_ending": 1, "outer_planes_before_relaxing": "TiAl, TiAl at 2.3 Å", "on_the_relaxed_bare_face": "each element's outermost atom lies at a depth of 0.0 Å for Al and 0.1 Å for Ti", "bare_work_function_eV": 4.4}, "film": {"formula": "Ti2N", "space_group": "P4_2/mnm", "lattice_lengths_A": [4.933, 4.933, 3.024], "face": "(110)", "cells_in_the_ending": 1, "outer_planes_before_relaxing": "Ti, Ti at 0.7 Å, Ti₂N₂ at 2.1 Å", "on_the_relaxed_bare_face": "each element's outermost atom lies at a depth of 0.0 Å for Ti and 1.8 Å for N", "note": "The lattice lengths are the unstrained crystal's, and the bare levels the strained film's.", "bare_work_function_eV": 3.44}, "fit": "4 cells of Ti₂N(110) on 6 of TiAl(101), with [1-1-1] along [1-2-1], in 83.1 Å² and 156 atoms; the film is strained by +1.5% and −2.9% in the plane and +0.3% along its normal", "values": {"work_of_separation_J_per_m2": 3.23, "shortest_distance_across_A": 2.41, "contact_potential_eV": -0.96}, "standard_errors": {}, "definitions": {"work_of_separation_J_per_m2": "The energy to part the interface into two relaxed slabs, with the film still strained.", "shortest_distance_across_A": "The shortest distance between an atom of the substrate and one of the film.", "contact_potential_eV": "The film's work function less the substrate's, on the bare faces that join."}, "search": ["the learned potential PET-MAD, with D3's dispersion, relaxed 30 placings of 3 pairs of endings, and has a work of separation of 3.66 J/m² for this one", "TiAl ends, before relaxing and in one cell of its face, in TiAl, TiAl at 2.3 Å", "Ti₂N ends, before relaxing and in one cell of its face, in Ti, Ti at 0.7 Å, Ti₂N₂ at 2.1 Å", "TiAl's (101) is (111) on the fcc-like axes that are often used for it"], "other_endings": ["in the same DFT with Ti₂N ending in Ti, Ti₂N₂ at 1.4 Å, Ti at 2.8 Å, which ranks 0.16 J/m² behind: contact potential −0.72 eV and work of separation 3.17 J/m², with a bare work function of 3.69 eV for Ti₂N and N–Ti nearest across (its joined cell's furthest atom, of Ti, moved 1.11 Å)", "in the same DFT with Ti₂N ending in Ti₂N₂, Ti at 1.4 Å, Ti at 2.1 Å, which ranks 0.77 J/m² behind: contact potential −1.39 eV and work of separation 2.47 J/m², with a bare work function of 3.01 eV for Ti₂N and N–Ti nearest across (its joined cell's furthest atom, of Ti, moved 0.45 Å)"], "bonding": "shortest distance across 2.41 Å (Ti–Ti, the film's atom first); contacts within 1.17 times their covalent radii and 0.7 Å of both atoms' shortest: Ti–Ti 16.8 per nm² at 2.41–3.33 Å, Ti–Al 13.2 per nm² at 2.67–3.09 Å", "structure": {"cell_A": [[5.612, 4.936, 0.0], [-5.612, 9.873, 0.0], [0.0, 0.0, 38.4]], "symbols": "Ti Al Ti Al Ti Al Ti Al Ti Al Ti Al Ti Al Ti Al Ti Al Ti Al Ti Al Ti Al Ti Al Ti Al Ti Al Ti Al Ti Al Ti Al Ti Al Ti Al Ti Al Ti Al Ti Al Ti Al Ti Al Ti Al Ti Al Ti Al Ti Al Ti Al Ti Ti N N Ti Ti Ti Ti N N Ti Ti Ti Ti N N Ti Ti Ti Ti N N Ti Ti Ti Ti N N Ti Ti Ti Ti N N Ti Ti Ti Ti N N Ti Ti Ti Ti N N Ti Ti Ti Ti N N Ti Ti Ti Ti N N Ti Ti Ti Ti N N Ti Ti Ti Ti N N Ti Ti Ti Ti N N Ti Ti Ti Ti N N Ti Ti Ti Ti N N Ti Ti Ti Ti N N Ti Ti", "substrate_atoms": 60, "positions_from_the_learned_potential_A": [[-2.81, 8.44, 7.4], [-1.4, 5.99, 7.28], [-2.81, 5.09, 9.68], [-1.4, 7.56, 9.66], [-2.81, 6.68, 11.97], [-1.4, 9.15, 11.97], [-2.78, 8.29, 14.24], [-1.4, 5.8, 14.26], [-2.67, 4.98, 16.67], [-1.24, 7.4, 16.39], [2.8, 3.51, 7.4], [-1.4, 10.92, 7.28], [-2.81, 10.03, 9.68], [-1.4, 12.5, 9.66], [-2.81, 11.62, 11.97], [4.21, 4.21, 11.97], [2.8, 3.31, 14.25], [-1.43, 10.74, 14.39], [-2.93, 9.76, 16.81], [-1.58, 12.28, 16.97], [-0.0, 3.51, 7.4], [-4.21, 10.92, 7.28], [-0.0, 0.16, 9.68], [1.4, 2.63, 9.66], [-0.0, 1.75, 11.97], [1.4, 4.21, 11.97], [0.01, 3.34, 14.25], [-4.22, 10.7, 14.31], [5.46, 5.06, 16.71], [1.35, 2.41, 16.49], [-0.0, 8.44, 7.4], [1.4, 5.99, 7.28], [-0.0, 5.09, 9.68], [1.4, 7.56, 9.66], [0.0, 6.68, 11.97], [1.4, 9.15, 11.97], [0.03, 8.32, 14.21], [1.36, 5.83, 14.22], [0.03, 4.83, 16.59], [1.52, 7.47, 16.58], [-0.0, 13.38, 7.4], [1.4, 10.92, 7.28], [-0.0, 10.03, 9.68], [-4.21, 7.56, 9.66], [-0.0, 11.62, 11.97], [-4.21, 9.15, 11.97], [-0.04, 13.19, 14.34], [1.42, 10.74, 14.29], [0.06, 9.86, 16.64], [-4.17, 7.37, 16.43], [2.8, 8.44, 7.4], [4.21, 5.99, 7.28], [2.81, 5.09, 9.68], [-1.4, 2.63, 9.66], [2.81, 6.68, 11.97], [-1.4, 4.21, 11.97], [2.81, 8.28, 14.25], [4.24, 5.81, 14.23], [2.73, 4.85, 16.27], [4.13, 7.39, 16.49], [-0.33, 1.14, 30.89], [-2.0, 12.3, 30.89], [-1.16, 10.42, 31.12], [4.45, 4.25, 30.88], [0.24, 13.51, 29.59], [-1.16, 10.42, 28.95], [-1.73, 12.86, 27.51], [5.02, 5.51, 27.51], [0.24, 13.5, 27.53], [-2.57, 11.04, 27.51], [-1.16, 10.42, 26.11], [0.24, 13.51, 25.47], [-0.32, 1.14, 24.04], [-2.0, 12.29, 24.04], [-1.16, 10.42, 24.04], [4.45, 4.25, 24.04], [0.23, 13.52, 22.65], [-1.18, 10.45, 21.98], [-1.74, 12.91, 20.54], [5.04, 5.52, 20.57], [0.24, 13.52, 20.64], [-2.55, 11.06, 20.48], [-1.17, 10.38, 19.12], [0.38, 13.23, 18.65], [2.48, 7.31, 30.89], [0.81, 3.66, 30.89], [1.64, 1.78, 31.12], [1.64, 5.48, 30.88], [3.05, 4.87, 29.59], [1.64, 1.78, 28.95], [1.08, 4.23, 27.51], [2.21, 6.74, 27.51], [3.05, 4.87, 27.53], [0.24, 2.4, 27.51], [1.64, 1.78, 26.11], [3.05, 4.87, 25.47], [2.48, 7.31, 24.04], [0.81, 3.66, 24.04], [1.65, 1.78, 24.04], [1.64, 5.48, 24.04], [3.05, 4.86, 22.62], [1.65, 1.82, 21.95], [1.11, 4.28, 20.51], [2.23, 6.77, 20.69], [3.06, 4.89, 20.54], [0.27, 2.43, 20.43], [1.66, 1.68, 19.07], [3.16, 5.48, 18.52], [-0.33, 8.54, 30.89], [-2.0, 4.89, 30.89], [-1.16, 3.01, 31.12], [-1.16, 6.72, 30.88], [0.24, 6.1, 29.59], [-1.16, 3.02, 28.95], [-1.73, 5.46, 27.51], [-0.59, 7.97, 27.51], [0.24, 6.1, 27.53], [3.05, 8.57, 27.51], [-1.16, 3.02, 26.11], [0.24, 6.1, 25.47], [-0.32, 8.55, 24.04], [-2.0, 4.89, 24.04], [-1.16, 3.02, 24.04], [-1.16, 6.72, 24.04], [0.24, 6.08, 22.66], [-1.12, 3.04, 21.96], [-1.71, 5.49, 20.6], [-0.6, 8.0, 20.73], [0.25, 6.13, 20.65], [3.06, 8.6, 20.49], [-1.14, 3.08, 19.1], [0.21, 6.49, 18.66], [-3.14, 9.78, 30.89], [0.81, 11.06, 30.89], [1.64, 9.19, 31.12], [-3.97, 7.95, 30.88], [-2.56, 7.34, 29.59], [1.64, 9.19, 28.95], [1.08, 11.63, 27.51], [-3.4, 9.21, 27.51], [-2.56, 7.33, 27.53], [0.24, 9.8, 27.51], [1.64, 9.19, 26.11], [-2.56, 7.34, 25.47], [-3.13, 9.78, 24.04], [0.81, 11.06, 24.04], [1.65, 9.19, 24.04], [-3.97, 7.95, 24.04], [-2.57, 7.33, 22.68], [1.67, 9.21, 21.99], [1.08, 11.64, 20.69], [-3.39, 9.21, 20.62], [-2.56, 7.34, 20.68], [0.25, 9.81, 20.52], [1.61, 9.14, 19.11], [-2.59, 7.3, 18.65]], "relaxed_positions_A": [[-2.81, 8.44, 7.4], [-1.4, 5.99, 7.28], [-2.81, 5.09, 9.68], [-1.4, 7.56, 9.66], [-2.81, 6.68, 11.97], [-1.4, 9.15, 11.97], [-2.78, 8.26, 14.26], [-1.39, 5.78, 14.28], [-2.64, 4.95, 16.71], [-1.26, 7.38, 16.43], [2.8, 3.51, 7.4], [-1.4, 10.92, 7.28], [-2.81, 10.03, 9.68], [-1.4, 12.5, 9.66], [-2.81, 11.62, 11.97], [4.21, 4.21, 11.97], [2.81, 3.31, 14.22], [-1.43, 10.72, 14.39], [-2.97, 9.73, 16.87], [-1.54, 12.25, 16.9], [-0.0, 3.51, 7.4], [-4.21, 10.92, 7.28], [-0.0, 0.16, 9.68], [1.4, 2.63, 9.66], [0.0, 1.75, 11.97], [1.4, 4.21, 11.97], [0.02, 3.3, 14.29], [-4.21, 10.69, 14.31], [5.5, 5.09, 16.71], [1.42, 2.39, 16.47], [-0.0, 8.44, 7.4], [1.4, 5.99, 7.28], [-0.0, 5.09, 9.68], [1.4, 7.56, 9.66], [0.0, 6.68, 11.97], [1.4, 9.15, 11.97], [0.02, 8.31, 14.21], [1.35, 5.82, 14.23], [0.08, 4.75, 16.71], [1.54, 7.44, 16.64], [-0.0, 13.38, 7.4], [1.4, 10.92, 7.28], [-0.0, 10.03, 9.68], [-4.21, 7.56, 9.66], [0.0, 11.62, 11.97], [-4.21, 9.15, 11.97], [-0.02, 13.16, 14.37], [1.43, 10.72, 14.3], [0.04, 9.81, 16.63], [-4.19, 7.31, 16.48], [2.8, 8.44, 7.4], [4.21, 5.99, 7.28], [2.81, 5.09, 9.68], [-1.4, 2.63, 9.66], [2.81, 6.68, 11.97], [-1.4, 4.21, 11.97], [2.81, 8.24, 14.28], [4.26, 5.8, 14.22], [2.78, 4.85, 16.24], [4.15, 7.38, 16.52], [-0.38, 1.22, 30.96], [-2.05, 12.38, 30.96], [-1.22, 10.5, 31.19], [4.4, 4.33, 30.95], [0.19, 13.59, 29.66], [-1.21, 10.5, 29.02], [-1.78, 12.94, 27.58], [4.97, 5.59, 27.58], [0.19, 13.58, 27.59], [-2.62, 11.12, 27.58], [-1.21, 10.5, 26.18], [0.19, 13.59, 25.54], [-0.37, 1.22, 24.11], [-2.05, 12.37, 24.11], [-1.21, 10.5, 24.11], [4.4, 4.33, 24.11], [0.19, 13.6, 22.7], [-1.23, 10.51, 22.04], [-1.77, 12.96, 20.61], [4.97, 5.59, 20.6], [0.19, 13.6, 20.68], [-2.61, 11.13, 20.51], [-1.21, 10.47, 19.14], [0.3, 13.31, 18.67], [2.42, 7.39, 30.96], [0.76, 3.74, 30.96], [1.59, 1.86, 31.19], [1.59, 5.56, 30.95], [3.0, 4.95, 29.66], [1.59, 1.86, 29.02], [1.02, 4.31, 27.58], [2.16, 6.82, 27.58], [3.0, 4.95, 27.59], [0.19, 2.48, 27.58], [1.59, 1.86, 26.18], [3.0, 4.95, 25.54], [2.43, 7.39, 24.11], [0.76, 3.74, 24.11], [1.59, 1.86, 24.11], [1.59, 5.56, 24.11], [2.99, 4.93, 22.67], [1.6, 1.88, 22.01], [1.03, 4.34, 20.55], [2.16, 6.83, 20.72], [2.99, 4.94, 20.58], [0.21, 2.49, 20.46], [1.6, 1.75, 19.08], [3.08, 5.46, 18.55], [-0.38, 8.62, 30.96], [-2.05, 4.97, 30.96], [-1.22, 3.09, 31.19], [-1.22, 6.8, 30.95], [0.19, 6.18, 29.66], [-1.21, 3.1, 29.02], [-1.78, 5.54, 27.58], [-0.64, 8.05, 27.58], [0.19, 6.18, 27.59], [3.0, 8.65, 27.58], [-1.21, 3.1, 26.18], [0.19, 6.18, 25.54], [-0.37, 8.63, 24.11], [-2.05, 4.97, 24.11], [-1.21, 3.1, 24.11], [-1.21, 6.8, 24.11], [0.19, 6.16, 22.71], [-1.19, 3.1, 22.03], [-1.78, 5.54, 20.66], [-0.66, 8.07, 20.75], [0.19, 6.19, 20.7], [2.99, 8.65, 20.55], [-1.24, 3.15, 19.15], [0.13, 6.5, 18.71], [-3.19, 9.86, 30.96], [0.76, 11.14, 30.96], [1.59, 9.27, 31.19], [-4.02, 8.03, 30.95], [-2.62, 7.42, 29.66], [1.59, 9.27, 29.02], [1.02, 11.71, 27.58], [-3.45, 9.29, 27.58], [-2.62, 7.41, 27.59], [0.19, 9.88, 27.58], [1.59, 9.27, 26.18], [-2.62, 7.42, 25.54], [-3.18, 9.86, 24.11], [0.76, 11.14, 24.11], [1.59, 9.27, 24.11], [-4.02, 8.03, 24.11], [-2.62, 7.41, 22.72], [1.6, 9.27, 22.05], [1.02, 11.71, 20.74], [-3.45, 9.29, 20.65], [-2.62, 7.41, 20.72], [0.19, 9.89, 20.57], [1.56, 9.22, 19.16], [-2.66, 7.31, 18.71]], "largest_force_eV_per_A": 0.075}, "run_times": ["structure search with the learned potential PET-MAD and D3 (156 atoms): 264 s on 16 vCPUs (Intel Xeon).", "r²SCAN+rVV10 relaxation of a slab in our DFT code, 7 runs (60 to 156 atoms): 64 to 344 s each on 16 vCPUs (AMD EPYC, Intel Xeon).", "r²SCAN+rVV10 single point of a slab in our DFT code, 7 runs (60 to 156 atoms): 54 to 575 s each on 16 vCPUs (Intel Xeon)."]}